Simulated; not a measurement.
{"formula": "K2PuI4Br2", "space_group": "C2/m", "property": "relaxed structure and formation energy", "method": {"name": "r²SCAN+U (U = 1 eV on Pu)", "program": "dft", "known_error": "On 18 oxides and halides of Np and Pu in our tests, each left out of the fit of its elements' energies, it missed measured formation enthalpies by 0.04 eV per atom on average, but, partly against estimated enthalpies, it put some halides 0.05 to 0.27 too low."}, "notes": ["A learned potential took the relaxation's first steps, and DFT finished it. No distortion of lower symmetry was looked for, except any that an order of spins or orbitals brings, so the crystal may be unstable against one.", "The values with spin–orbit coupling rest on a further run, with no atom moved and the spins started along c. All the others leave it out.", "The hull is built from a list of measured and predicted phases of these elements, in the same method. Most of those were relaxed by a learned potential and then loosely by DFT, which in a few left the potential's cell as it was.", "The energies of the metals with a U, and of O₂, F₂ and Cl₂, each have a shift that is fitted to measured formation enthalpies.", "The density takes Pu's mass number as 244.", "The formation energy is relative to bcc K, Pu's fitted energy, solid I₂ and solid Br₂.", "Our list of phases has no other structure of this formula, so none was compared.", "The moments on plutonium are the spins alone, without the orbital moment, which opposes the spin and is usually as large or larger. The real moments on plutonium, and their order, may be quite different, or they may vanish.", "Plutonium has no stable isotope, so this crystal is radioactive.", "Its gap is called direct or indirect in the zone of the magnetic cell, which is twice as large as the crystal's primitive cell and folds its bands.", "The formation energy isn't corrected for spin–orbit coupling.", "In our tests on NpO₂ and PuO₂, the gap in r²SCAN+U was 0.9 to 1.4 eV too narrow (against the measured gaps in McCleskey et al., J. Appl. Phys. 113, 013515, 2013).", "r²SCAN+U can choose the wrong magnetic order, or give one to a crystal that really has none."], "caution": "Some of these results are doubtful; see the notes after them.", "structure": {"cell": {"a": 13.873, "b": 8.219, "c": 8.359, "beta": 127.39}, "sites": [["K", "4i", 0.2484, 0, 0.7584], ["Pu", "2a", 0, 0, 0], ["I", "8j", 0.048, 0.2526, 0.3003], ["Br", "4i", 0.2396, 0, 0.1455]], "relaxed_in": "r²SCAN+U (U = 1 eV on Pu)", "before_relaxation": {"source": "a calculated one from the Alexandria database", "space_group": "C2/m", "cell": {"a": 13.855, "b": 8.393, "c": 8.275, "beta": 124.82}, "sites": [["K", "4i", 0.241, 0, 0.7377], ["Pu", "2a", 0, 0, 0], ["I", "8j", 0.0494, 0.2517, 0.2971], ["Br", "4i", 0.2339, 0, 0.1343]]}}, "values": {"formation_energy_eV_per_atom": -1.522, "energy_above_hull_meV_per_atom": 64, "band_gap_eV": 0.8, "gap_is_direct": false, "least_direct_gap_eV": 0.82, "density_g_per_cm3": 4.34, "volume_Å3_per_atom": 42.07, "magnetic_order": "antiferromagnetic", "kind_of_order_is_decided_in_this_method": true, "net_moment_μB_per_formula_unit": 0.0, "band_gap_with_spin_orbit_eV": 0.89, "dimensions_of_bonding": 3, "is_polar": false, "nearest_neighbours_Å": {"Pu–Br": 2.76, "Pu–I": 3.0, "K–Br": 3.31}, "neighbours": {"K": "1 Br at 3.31 Å and 4 I (2 at 3.71 and 2 at 3.75 Å) [4 more I at 4.36 to 4.37 Å]", "Pu": "2 Br at 2.76 Å and 4 I at 3.00 Å [PuBr₂I₄ octahedron]", "I": "1 Pu at 3.00 Å and 2 K at 3.71 and 3.75 Å", "Br": "1 Pu at 2.76 Å and 1 K at 3.31 Å"}, "lowest_mixture_of_other_formulas": [{"formula": "K2PuBr5", "space_group": "Pnma", "share_of_atoms": 0.356, "formation_energy_eV_per_atom": -2.038, "structure_is_by_analogy": true}, {"formula": "K2PuI5", "space_group": "Pnma", "share_of_atoms": 0.311, "formation_energy_eV_per_atom": -1.615, "structure_is_by_analogy": true}, {"formula": "KI3", "space_group": "Pnma", "share_of_atoms": 0.222, "formation_energy_eV_per_atom": -0.872, "structure_is_by_analogy": true}, {"formula": "PuI3", "space_group": "R-3", "share_of_atoms": 0.111, "formation_energy_eV_per_atom": -1.49, "structure_is_from": "Alexandria"}], "energy_above_that_mixture_meV_per_atom": 64}, "notes_on_the_results": {"notes": ["Occupations of the f shells' natural orbitals, out of 1 for each spin, with U = 1 eV on Pu: Pu, majority 0.99 × 4, 0.33, 0.25, 0.11 and minority 0.10, 0.09, 0.08, 0.03 × 3, 0.00. These 5f orbitals are found without spin–orbit coupling, which would mix them, so the real states are combinations of them.", "The electrons with a U may settle in several states, and this is the lowest that a search found in this cell.", "Spin–orbit coupling changes the gap by at most a third, and on average narrows the direct gaps by under a third of the least one, so the bands are taken not to be inverted by it."]}, "run_times": {"relaxation_and_ground_state": ["The learned potential PET-OMat, first guess at the structure, which DFT may not use (9 atoms): 7 s on 4 vCPUs (Intel Xeon).", "r²SCAN+U single point, 8 runs (spin-polarised): from 28 s (9 atoms, 60 k-points, light settings) to 79 s (9 atoms, 3×3×3 k-mesh) on 4 vCPUs, summing to 6.9 min.", "r²SCAN+U single point, 5 runs (spin-polarised): from 29 s (18 atoms, 30 k-points, light settings) to 54 s (9 atoms, 128 k-points) on 16 vCPUs (Intel Xeon), summing to 3.4 min.", "r²SCAN+U search for the lowest filling of the orbitals, 2 runs (spin-polarised, light settings): 19 s (9 atoms, 9 k-points) and 54 s (18 atoms, 4 k-points) on 4 vCPUs.", "r²SCAN+U relaxation, 4 runs (spin-polarised): from 1.7 min (9 atoms, 128 k-points, 2 steps) to 4.2 min (18 atoms, 64 k-points, 2 steps) on 16 vCPUs (Intel Xeon), summing to 12 min.", "r²SCAN+U single point with band energies, 3 runs (18 atoms, spin-polarised): from 55 s (18 k-points, bands at 12 k-points) to 8.2 min (64 k-points, bands at 124 k-points) on 16 vCPUs, summing to 12 min.", "r²SCAN+U+SOC single point with band energies, 2 runs (18 atoms, 18 k-points): 8.5 min (bands at 12 k-points) and 2.1 h (with a search for the band edges over many further k-points) on 16 vCPUs (Intel Xeon).", "Together these used 44 vCPU-hours."]}}